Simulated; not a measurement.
{"formula": "GdMnO3", "space_group": "Pnma", "property": "relaxed structure and ground state", "method": {"name": "vdW-DF2", "program": "VASP 6.6.1", "in_general": "The crystal is relaxed with density functional theory in VASP, a plane-wave PAW code, using vdW-DF2, a nonlocal van der Waals functional, with spin. DFT starts from a learned potential's guess (PET-MAD or PET-OMat) where that lies near the starting structure, and from the starting structure too where the guess goes far. A few collinear magnetic orders are tried wherever a moment survives, and the relaxation keeps the starting symmetry unless such an order lowers it. All this is at 0 K, for perfectly ordered crystals, without zero-point energy, spin–orbit coupling or a Hubbard U. VASP gives the energies, forces and stresses, and our own optimiser moves the atoms and the cell, with the stress corrected for the finite cutoff.", "caveats": ["This functional's exchange is a GGA's, which makes a magnetic insulator's gap far too narrow, or closes it. In our test rev-vdW-DF2 gave NiCl₂ 1.0 eV, where HSE06 gave 4.2."]}, "notes": ["This functional's exchange is a GGA's, which makes a magnetic insulator's gap far too narrow, or closes it. In our test rev-vdW-DF2 gave NiCl₂ 1.0 eV, where HSE06 gave 4.2."], "values": {"volume_Å3_per_atom": 12.55, "density_g_per_cm3": 6.89, "formation_energy_eV_per_atom": -2.941, "band_gap_eV": 0.79, "least_direct_gap_eV": 1.14, "magnetic_order": "antiferromagnetic", "net_spin_moment_μB_per_formula_unit": 0.0, "largest_atomic_spin_moment_μB": 6.81}, "structure": {"cell": {"a": 6.133, "b": 7.518, "c": 5.442}, "sites": [["Gd", "4c", 0.0871, 0.25, 0.4837], ["Mn", "4a", 0, 0, 0], ["O", "4c", 0.4659, 0.25, 0.6078], ["O", "8d", 0.1641, 0.5518, 0.7053]], "relaxed_in": "vdW-DF2", "starting_structure": "a measured one from the Crystallography Open Database", "before_relaxation": {"space_group": "Pnma", "cell": {"a": 5.866, "b": 7.431, "c": 5.318}, "sites": [["Gd", "4c", 0.0807, 0.25, 0.4834], ["Mn", "4a", 0, 0, 0], ["O", "4c", 0.471, 0.25, 0.603], ["O", "8d", 0.1754, 0.5508, 0.7057]]}}, "measured": ["Measured at an unlisted temperature: a = 5.866 Å, b = 7.431 Å and c = 5.318 Å (Mori et al., Materials Letters 54, 238, 2002; COD 1531806). The relaxed volume is 8.2% larger. In the measured cell, the relaxed fractional coordinates put every atom within 0.07 Å of its measured place."], "notes_on_the_results": {"notes": ["Relaxed GdMnO₃: space group Pnma, 20 atoms in the primitive cell, 12.55 Å³ per atom, 6.89 g/cm³", "Neighbours: Gd has 8 O at 2.34 to 2.62 Å [1 more O at 3.30 Å]. Mn has 6 O (2 at 1.93, 2 at 1.98 and 2 at 2.38 Å) [MnO₆ octahedron, uneven bonds, angles 86 to 94°]. O1 has 2 Mn at 1.98 Å (143° apart) and 2 Gd at 2.34 and 2.42 Å. O2 has 2 Mn at 1.93 and 2.38 Å and 3 Gd (1 at 2.38, 1 at 2.61 and 1 at 2.62 Å). The shortest Gd–Mn distance is 3.15 Å, Mn–Mn 3.76 Å and Gd–Gd 3.91 Å.", "Formation energy: −2.941 eV per atom, from hcp Gd (space group P6_3/mmc, antiferromagnetic in vdW-DF2, unlike the real metal), antiferromagnetic γ-Mn (space group I4/mmm, not its usual form) and O₂ molecules.", "Magnetism: undecided, since the lowest states are too close to rank with confidence. One has a net moment of 3.5 μB per formula unit, and the results here are for another, which is antiferromagnetic, with no net moment. Mn spins are opposed in all of the Mn–Mn pairs at 3.76 Å and in all at 4.10 Å. Gd spins are opposed in all of the Gd–Gd pairs at 3.91 Å and in all at 3.98 Å. The spins form (011) layers 1.2 Å apart, two up and two down. The pairs of Mn spins that O bridges at over 140° are Mn–O–Mn at 3.76 Å (143°) and 4.10 Å (144°), all opposed. The moments within atomic spheres, whose radii are about 0.4 of each atom's shortest bond and so grow with it, are Gd ±6.81, Mn ±3.02 μB.", "No state is clearly lower than this one, of those found from 40 collinear starts. On the structure relaxed from parallel spins, rougher runs with fewer k-points give the states these energies in meV per Gd or Mn atom, by the share of pairs that are opposed: all of Mn–Mn at 3.78 Å, half at 4.09 Å, all at 5.48 Å and half of Gd–Mn at 3.16 Å, −26; half of Mn–Mn at 3.78 Å, half at 4.09 Å, none at 5.48 Å and 3/4 of Gd–Mn at 3.16 Å, −25; half of Mn–Mn at 3.78 Å, half at 4.09 Å, all at 5.48 Å and 3/4 of Gd–Mn at 3.16 Å, −25; Gd opposed to Mn (none of Mn–Mn at 3.78 Å, none at 4.09 Å, none at 5.48 Å and all of Gd–Mn at 3.16 Å), −24; this order (all of Mn–Mn at 3.78 Å, all at 4.09 Å, none at 5.48 Å and half of Gd–Mn at 3.16 Å), −23; parallel, 0. With each relaxed and with the full k-points, this state lies 28 meV per Gd or Mn atom below parallel spins. The list leaves out further states, from −22 up.", "Band gap (vdW-DF2): 0.79 eV, indirect, from the zone-boundary point k = (0, 0.5, 0.5) to Γ. The least direct gap is 1.14 eV, at a point near k = (0.23, 0, 0.25). Here k is in the reciprocal axes of the conventional cell."]}, "run_times": {"this_calculation": ["VASP, vdW-DF2 single point, 52 runs (spin-polarised): from 1.9 min (20 atoms, 36 k-points, light settings) to 1.7 h (40 atoms, 48 k-points) on 32 vCPUs, summing to 12 h.", "The learned potential PET-OMat, finite-difference Hessian to precondition DFT's relaxation, 4 runs: from 11 s to 14 s (both of those: 20 atoms) on 4 vCPUs (AMD EPYC), summing to 51 s.", "VASP, vdW-DF2 relaxation, 4 runs (spin-polarised): from 18 min (20 atoms, 54 k-points, 4 steps) to 89 min (40 atoms, 24 k-points, 5 steps) on 32 vCPUs, summing to 2.8 h.", "VASP, vdW-DF2 single point with band energies (20 atoms, 96 k-points, bands at 238 k-points, spin-polarised): 54 min on 32 vCPUs (AMD EPYC).", "Together these used 492 vCPU-hours."]}}